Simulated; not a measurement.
{"material": "amorphous SiO₂/largely crystalline HfO₂ with an oxide layer of 75% Pa and 25% V", "family": "dipole layers between amorphous silica and largely crystalline hafnia", "design": {"dopant": "V", "codopant": "Pa", "share": 75}, "added_cations_1e14_per_cm2": {"Pa": 5.44, "V": 1.81}, "method": "Learned potentials made this structure. NEP89 quenched the two films, and PET-MAD relaxed them, and then, with every mass set to 25 u, melted the middle of the stack at 5000 K, held it at 3200 K for 4.5 ps, cooled it to 1400 K in 9 ps and then to 100 K, and relaxed it. r²SCAN at 500 eV (PAW, Γ point, dipole correction) then relaxed it for up to 12 steps, towards 0.12 eV/Å. Atoms tagged 0 stayed where the potentials put them, and those tagged 2 moved as one body. The undoped stacks' and crystalline oxides' values were calculated beforehand in the DFT code, with the same PAW files. A threshold shift is the vacuum step of a blank, which is the same stack with a layer of HfO₂, less this stack's.", "check_against_measurements": "This method missed its check: for six elements, differences between mean shifts were 0.32 V off, where 0.25 was allowed and predicting no change gives 0.44. That supports a large change's direction, and not its size. The other quantities are unchecked. No measured shift was compared for Pa. No measured shift was compared for V.", "limits": "There is no silicon channel, gate metal or fixed charge, and the layer was put at the interface by hand. The potentials have no explicit long-range electrostatics. PET-MAD's energies favour large dipoles more than r²SCAN's do, so it probably exaggerates differences between layers. The slab's free faces can set its gap. The melt's height is fixed by an assumed volume for each oxide, which the added thickness mostly repeats.", "note": "This is one small glass. Its step scatters from glass to glass by 0.6 to 1.2 V, depending on the layer, so only the mean of many is a prediction. A state's shares are as the DFT code divides it among the atoms, and another division would give other shares.", "zero_of_the_shifts": "The blank only adds HfO₂ to HfO₂, which should shift nothing, yet its vacuum step lies 0.26 ± 0.05 V from that of the stack with no layer, for an unknown cause. So the zero of these shifts is unsure by about that much, and those from the blank were mostly more negative than the measured ones.", "threshold_shift_of_all_cells_V": {"mean": -0.267, "standard_error": 0.06, "cells": 127, "mean_from_the_stack_with_no_layer": -0.001}, "r2SCAN": {"vacuum_step_hafnia_less_silica_eV": -0.753, "slab_gap_eV": 1.886, "highest_filled_state_shares": {"O": 0.93, "Si": 0.0, "Hf": 0.04, "Pa": 0.02, "V": 0.0}, "lowest_empty_state_shares": {"O": 0.27, "Si": 0.01, "Hf": 0.0, "Pa": 0.05, "V": 0.67}, "threshold_shift_V": -1.174, "largest_force_left_eV_per_angstrom": 0.113, "dopants": {"Pa": {"effective_coordination_number": 6.06, "oxygen_bond_angstrom": 2.208, "share_of_its_oxygens_on_Si": 0.19, "share_of_its_oxygens_on_Hf": 0.87}, "V": {"effective_coordination_number": 3.84, "oxygen_bond_angstrom": 1.725, "share_of_its_oxygens_on_Si": 0.43, "share_of_its_oxygens_on_Hf": 0.14}}, "Si_O_Si_bridges": 43, "oxygens_on_one_Si": 10, "O_O_bonds": 0}, "structure_from_the_learned_potentials": {"cell_angstrom": [10.5, 10.5, 30.0], "elements": "O O O O Si O O Si Si Si O O Si O O O O Si Si O O O O O Si Si O Si O O O O O Si Si Si O Si Si Si Si O O O O O O Si O O O O O O O O O O Si Si Si O O Si O O Si O O O Si O O O O O Hf O O Hf O O O O Hf O O O O O O O Hf O Hf O Hf O O Hf O O Hf Hf Hf Hf O Hf Hf O O Hf O O Hf O O O O O O Hf Hf O Hf O O O O O Hf Hf Hf O O Hf O Hf O O Hf O O O O O Pa Pa O O O O O O O O V O Pa V O O O O O Pa Pa Pa O O O O", "tags": "1011010000011000100100010110010101111111100011011001010111101110100100012111122221221221111122111222111211122112121221212111211212122222122112221111111111111111111111111111", "positions_angstrom": [[2.06, 6.296, 10.697], [8.428, 9.501, 7.53], [1.142, 2.734, 9.778], [0.994, 6.291, 13.202], [6.46, 1.243, 6.054], [6.661, 9.018, 12.354], [7.334, 5.438, 5.771], [0.918, 10.482, 6.568], [5.293, 10.36, 8.298], [8.407, 6.592, 6.229], [3.147, 2.494, 6.137], [6.919, 2.479, 14.396], [6.159, 8.106, 11.069], [2.041, 4.934, 6.107], [6.105, 4.55, 8.02], [6.341, 0.931, 7.646], [5.25, 0.194, 9.89], [0.314, 2.493, 8.381], [7.405, 8.448, 8.226], [2.161, 9.531, 10.114], [0.814, 1.424, 7.29], [8.409, 8.034, 5.399], [5.873, 8.886, 7.837], [10.008, 0.256, 16.541], [0.693, 5.272, 6.975], [6.042, 1.472, 10.554], [5.796, 1.631, 12.139], [3.574, 0.929, 6.182], [9.287, 2.164, 8.774], [5.452, 2.748, 9.751], [3.861, 0.274, 7.658], [2.52, 8.142, 12.355], [2.281, 0.068, 5.67], [0.679, 9.324, 9.41], [2.28, 6.482, 12.287], [7.026, 2.912, 16.034], [6.162, 6.602, 11.677], [0.729, 6.299, 9.771], [9.159, 1.32, 10.152], [5.647, 2.709, 13.352], [3.254, 9.203, 11.261], [7.872, 6.982, 7.721], [10.147, 10.115, 5.619], [5.003, 0.852, 5.384], [4.581, 8.411, 10.719], [0.108, 7.841, 9.836], [0.218, 3.897, 7.64], [3.025, 9.112, 13.858], [3.481, 10.182, 12.522], [9.927, 5.966, 6.204], [1.153, 6.205, 8.202], [4.652, 5.101, 10.302], [7.592, 0.254, 5.393], [8.472, 3.002, 18.772], [3.555, 4.084, 8.148], [7.6, 1.025, 10.405], [3.729, 5.848, 12.648], [9.794, 9.233, 14.126], [0.331, 3.522, 11.026], [6.264, 4.364, 6.389], [5.068, 5.403, 11.838], [10.118, 10.468, 9.978], [10.386, 4.999, 10.333], [4.898, 4.13, 9.061], [9.632, 2.39, 11.296], [6.743, 2.852, 5.939], [3.355, 4.049, 6.522], [1.039, 3.753, 12.435], [0.94, 9.397, 7.772], [4.732, 4.597, 5.833], [8.635, 9.6, 5.921], [7.232, 8.347, 9.867], [4.564, 9.622, 22.801], [9.433, 5.762, 14.452], [2.4, 7.768, 14.72], [8.457, 4.336, 21.042], [3.635, 2.911, 16.055], [7.333, 0.876, 24.56], [2.035, 9.621, 22.595], [0.793, 2.623, 24.183], [7.333, 7.879, 24.572], [6.266, 4.797, 19.687], [7.333, 4.372, 24.567], [4.89, 4.377, 24.609], [1.693, 2.466, 20.455], [4.89, 7.871, 24.612], [4.569, 2.625, 22.796], [8.52, 7.945, 20.973], [8.329, 0.894, 20.939], [5.353, 2.568, 20.185], [3.243, 4.377, 20.932], [4.625, 8.729, 14.264], [6.038, 2.623, 24.189], [9.812, 9.622, 22.804], [10.114, 4.211, 18.576], [0.934, 6.044, 15.963], [7.347, 2.694, 20.412], [4.891, 0.875, 24.612], [7.284, 6.132, 22.612], [6.037, 9.622, 24.193], [8.534, 9.444, 18.671], [3.22, 7.942, 20.963], [4.408, 4.29, 19.25], [0.788, 6.123, 24.185], [9.124, 1.017, 18.284], [1.72, 9.781, 20.511], [0.684, 0.878, 21.011], [3.45, 7.873, 23.08], [6.033, 6.124, 24.193], [0.75, 7.885, 20.342], [1.057, 6.121, 18.473], [8.697, 7.875, 23.094], [3.877, 0.82, 16.932], [7.283, 9.624, 22.608], [7.581, 6.129, 20.415], [4.567, 6.125, 22.793], [10.146, 4.377, 24.614], [6.301, 7.584, 19.77], [2.086, 7.876, 24.559], [4.128, 7.869, 17.283], [9.813, 6.127, 22.8], [1.914, 6.109, 20.43], [7.372, 9.596, 20.359], [3.126, 2.616, 18.847], [3.453, 4.374, 23.077], [3.214, 0.894, 20.883], [10.324, 3.934, 16.633], [2.04, 2.626, 22.595], [0.479, 10.056, 18.797], [2.087, 4.37, 24.552], [4.426, 8.072, 19.318], [3.455, 0.873, 23.078], [8.701, 4.375, 23.092], [10.146, 0.875, 24.612], [9.816, 2.627, 22.8], [0.792, 9.621, 24.184], [9.074, 7.382, 16.362], [8.704, 0.874, 23.089], [2.086, 0.871, 24.548], [1.066, 8.423, 16.81], [0.098, 7.425, 14.763], [2.037, 6.13, 22.599], [10.144, 7.871, 24.616], [7.289, 2.629, 22.606], [3.053, 9.694, 18.879], [8.964, 6.004, 18.921], [2.818, 6.49, 16.571], [4.644, 0.957, 18.966], [0.325, 2.223, 18.787], [8.105, 1.76, 16.479], [6.702, 6.569, 17.027], [4.35, 2.531, 14.249], [0.771, 4.355, 20.312], [5.748, 4.178, 12.631], [7.048, 9.794, 15.0], [10.036, 2.086, 14.197], [7.747, 6.231, 15.89], [3.875, 4.617, 17.263], [10.124, 7.908, 18.44], [6.312, 8.642, 14.05], [5.645, 2.787, 16.838], [6.908, 7.098, 14.489], [1.785, 2.09, 16.145], [6.968, 0.904, 18.925], [5.363, 9.796, 20.148], [0.49, 4.148, 14.64], [8.933, 0.551, 14.664], [1.752, 0.109, 16.802], [3.563, 6.195, 19.206], [2.59, 4.427, 15.08], [7.624, 4.43, 15.958], [2.236, 10.208, 14.754]]}, "structure_after_r2SCAN": {"cell_angstrom": [10.5, 10.5, 30.0], "elements": "O O O O Si O O Si Si Si O O Si O O O O Si Si O O O O O Si Si O Si O O O O O Si Si Si O Si Si Si Si O O O O O O Si O O O O O O O O O O Si Si Si O O Si O O Si O O O Si O O O O O Hf O O Hf O O O O Hf O O O O O O O Hf O Hf O Hf O O Hf O O Hf Hf Hf Hf O Hf Hf O O Hf O O Hf O O O O O O Hf Hf O Hf O O O O O Hf Hf Hf O O Hf O Hf O O Hf O O O O O Pa Pa O O O O O O O O V O Pa V O O O O O Pa Pa Pa O O O O", "tags": "1011010000011000100100010110010101111111100011011001010111101110100100012111122221221221111122111222111211122112121221212111211212122222122112221111111111111111111111111111", "positions_angstrom": [[2.12, 6.294, 10.636], [8.428, 9.501, 7.53], [1.155, 2.743, 9.762], [1.057, 6.403, 13.104], [6.46, 1.243, 6.054], [6.65, 9.15, 12.24], [7.334, 5.438, 5.771], [0.918, 10.482, 6.568], [5.293, 10.36, 8.298], [8.407, 6.592, 6.229], [3.147, 2.494, 6.137], [6.978, 2.591, 14.328], [6.193, 8.162, 11.011], [2.041, 4.934, 6.107], [6.105, 4.55, 8.02], [6.341, 0.931, 7.646], [5.258, 0.213, 9.887], [0.314, 2.493, 8.381], [7.405, 8.448, 8.226], [2.204, 9.596, 10.01], [0.814, 1.424, 7.29], [8.409, 8.034, 5.399], [5.873, 8.886, 7.837], [10.216, 0.599, 16.337], [0.693, 5.272, 6.975], [6.05, 1.494, 10.55], [5.826, 1.691, 12.132], [3.574, 0.929, 6.182], [9.287, 2.164, 8.774], [5.439, 2.753, 9.744], [3.861, 0.274, 7.658], [2.594, 8.23, 12.208], [2.281, 0.068, 5.67], [0.693, 9.342, 9.402], [2.362, 6.568, 12.208], [7.139, 3.128, 15.93], [6.23, 6.672, 11.626], [0.753, 6.312, 9.77], [9.171, 1.327, 10.15], [5.716, 2.827, 13.288], [3.332, 9.257, 11.103], [7.872, 6.982, 7.721], [10.147, 10.115, 5.619], [5.003, 0.852, 5.384], [4.625, 8.406, 10.574], [0.156, 7.86, 9.866], [0.218, 3.897, 7.64], [3.121, 9.28, 13.682], [3.586, 10.272, 12.324], [9.927, 5.966, 6.204], [1.153, 6.205, 8.202], [4.688, 5.149, 10.265], [7.592, 0.254, 5.393], [8.633, 3.348, 18.485], [3.555, 4.084, 8.148], [7.61, 1.045, 10.402], [3.81, 5.945, 12.59], [9.909, 9.512, 13.976], [0.364, 3.544, 11.008], [6.264, 4.364, 6.389], [5.14, 5.481, 11.779], [10.132, 10.477, 9.982], [10.397, 5.018, 10.317], [4.898, 4.13, 9.061], [9.662, 2.404, 11.285], [6.743, 2.852, 5.939], [3.355, 4.049, 6.522], [1.106, 3.824, 12.382], [0.94, 9.397, 7.772], [4.732, 4.597, 5.833], [8.635, 9.6, 5.921], [7.301, 8.39, 9.849], [4.866, 10.02, 22.466], [9.471, 6.028, 14.354], [2.476, 7.967, 14.545], [8.775, 4.714, 20.679], [3.704, 3.212, 15.966], [7.635, 1.273, 24.226], [2.337, 10.018, 22.26], [1.095, 3.02, 23.848], [7.635, 8.276, 24.238], [6.522, 5.124, 19.472], [7.634, 4.769, 24.232], [5.192, 4.774, 24.275], [1.969, 2.849, 20.157], [5.191, 8.268, 24.277], [4.87, 3.022, 22.461], [8.796, 8.34, 20.596], [8.653, 1.277, 20.576], [5.538, 2.947, 19.86], [3.53, 4.756, 20.602], [4.7, 8.928, 14.153], [6.34, 3.021, 23.855], [10.113, 10.019, 22.469], [10.258, 4.582, 18.483], [1.007, 6.305, 15.785], [7.528, 3.093, 20.122], [5.193, 1.272, 24.277], [7.586, 6.529, 22.277], [6.338, 10.02, 23.858], [8.684, 9.832, 18.374], [3.49, 8.319, 20.628], [4.678, 4.665, 18.916], [1.09, 6.521, 23.851], [9.349, 1.376, 18.134], [1.972, 10.142, 20.215], [1.002, 1.254, 20.753], [3.752, 8.27, 22.746], [6.334, 6.521, 23.858], [1.008, 8.253, 20.074], [1.268, 6.477, 18.242], [8.999, 8.272, 22.759], [4.002, 1.129, 16.635], [7.584, 10.022, 22.273], [7.796, 6.516, 20.136], [4.869, 6.522, 22.458], [10.447, 4.774, 24.279], [6.504, 7.937, 19.501], [2.388, 8.274, 24.224], [4.218, 8.217, 16.959], [10.115, 6.524, 22.465], [2.177, 6.484, 20.135], [7.556, 9.981, 20.064], [3.356, 3.027, 18.435], [3.755, 4.772, 22.743], [3.51, 1.296, 20.524], [10.421, 4.256, 16.547], [2.342, 3.023, 22.26], [0.641, 10.382, 18.562], [2.388, 4.767, 24.217], [4.645, 8.431, 18.961], [3.757, 1.271, 22.743], [9.003, 4.772, 22.758], [10.448, 1.272, 24.278], [10.117, 3.024, 22.465], [1.093, 10.018, 23.85], [9.198, 7.692, 16.19], [9.005, 1.272, 22.755], [2.388, 1.268, 24.214], [1.164, 8.718, 16.591], [0.178, 7.682, 14.617], [2.339, 6.527, 22.264], [10.446, 8.269, 24.282], [7.59, 3.026, 22.271], [3.247, 10.082, 18.558], [9.159, 6.398, 18.641], [2.907, 6.742, 16.4], [4.886, 1.335, 18.652], [0.513, 2.607, 18.627], [8.215, 1.968, 16.362], [6.904, 6.783, 16.902], [4.413, 2.759, 14.18], [1.044, 4.732, 20.109], [5.862, 4.267, 12.54], [7.131, 10.04, 14.835], [10.002, 2.44, 14.132], [7.92, 6.453, 15.722], [4.19, 5.022, 16.937], [10.266, 8.292, 18.249], [6.385, 8.846, 13.953], [5.782, 3.018, 16.805], [6.975, 7.3, 14.378], [1.854, 2.366, 15.912], [7.129, 1.285, 18.752], [5.558, 10.131, 19.777], [0.564, 4.392, 14.573], [9.035, 0.8, 14.554], [1.948, 0.365, 16.566], [3.796, 6.551, 18.873], [2.648, 4.714, 14.996], [7.705, 4.634, 15.757], [2.336, 10.416, 14.535]]}, "run_times": ["melt and quench of 2 cells with the learned potential PET-MAD, 64 runs (172 atoms): 1,989 to 6,439 s each on 4 vCPUs (AMD EPYC, Intel Xeon).", "r²SCAN relaxation, 128 runs (172 atoms): 423 to 2,079 s each on 16 vCPUs (AMD EPYC, Intel Xeon).", "HSE06 single point, 4 runs (172 atoms): 623 to 1,666 s each on 16 vCPUs (AMD EPYC, Intel Xeon)."]}